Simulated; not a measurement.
{"formula": "LiUI4", "space_group": "C2/m", "property": "magnetic ground state among collinear orders", "method": {"name": "r²SCAN+rVV10", "program": "dft", "known_error": "On compounds of Ce, Yb and the actinides in our tests, it told rightly whether a magnet has a net moment or is an antiferromagnet in 29 of 41, and gave moments to 30 of 43 that have no magnetic order. Its competing phases and elements may have used any of our builds. Put on one zero, their energies agreed within 0.13 meV per atom in nine of ten, but about one magnetic run in fifty ended in another state."}, "notes": ["The moments are spins alone, and a site's is that within a sphere whose radius is about 0.4 of its atom's shortest bond.", "The values with spin–orbit coupling rest on a further run, with no atom moved and the spins started along c. All the others leave it out. A small change in an actinide's spin doesn't show that the coupling matters little.", "A partly filled 5f shell has several states in r²SCAN, and a calculation can end in one that is up to 0.1 eV per atom above the lowest, with another gap and another ranking of the magnetic orders.", "The moments on uranium are the spins alone, without the orbital moment, which opposes the spin and is usually as large or larger. The real moments on uranium, and their order, may be quite different, or they may vanish.", "The fillings of the 5f orbitals in these states weren't compared, so some of the difference between them may not be a coupling of the spins.", "r²SCAN puts the filled 5f levels of uranium too high and the empty ones too low, so the real gap may be much wider than r²SCAN's, as it was by 1.5 to 2 eV in our tests of three dioxides.", "With spin–orbit coupling a gap in r²SCAN+rVV10 is usually too narrow, so it needn't be nearer the real one than the gap without."], "caution": "Some of these results are doubtful; see the notes after them.", "values": {"magnetic_order": "antiferromagnetic", "kind_of_order_is_decided_in_this_method": true, "net_moment_μB_per_formula_unit": 0.0, "site_moments_μB": {"U": [2.82, -2.82]}, "with_spin_orbit": {"sizes_of_spin_moments_μB": {"U": 2.7}}, "without_it_on_the_same_k_points": {"sizes_of_spin_moments_μB": {"U": 2.82}}, "list_of_orders": [{"order": "the ground state's order (spins opposed in all of the U–U pairs at 4.41 Å, half at 7.43 Å and none at 7.53 Å)", "energy_meV_per_magnetic_atom": -79}, {"order": "spins opposed in all of the U–U pairs at 4.41 Å, half at 7.43 Å and all at 7.53 Å", "energy_meV_per_magnetic_atom": -75}, {"order": "parallel spins", "energy_meV_per_magnetic_atom": 0}, {"order": "spins opposed in none of the U–U pairs at 4.41 Å, all at 7.43 Å and all at 7.53 Å", "energy_meV_per_magnetic_atom": 0.2}]}, "structure": {"cell": {"a": 14.215, "b": 4.433, "c": 7.514, "beta": 99.61}, "sites": [["Li", "2a", 0, 0, 0], ["U", "2d", 0, 0.5, 0.5], ["I", "4i", 0.1309, 0, 0.3684], ["I", "4i", 0.3792, 0, 0.1187]], "relaxed_in": "r²SCAN+rVV10", "starting_structure": "a calculated one from the Alexandria database"}, "ground_state": {"method": "r²SCAN+rVV10", "program": "dft", "energy_above_hull_meV_per_atom": 50}, "notes_on_the_results": {"notes": ["By their coarse meshes of k-points, the list's energies can be several meV off.", "Spins are opposed in all of the U–U pairs at 4.43 Å. The spins form alternating (110) layers, 4.2 Å apart.", "This is the lowest state found from 11 collinear starts. The list's distances and energies, per U, are from rougher runs with fewer k-points, on the structure relaxed from parallel spins. With the two compared states relaxed and with the full k-points, this state lies 75 meV per U below parallel spins. The list leaves out further states, from +0.2 up."]}}